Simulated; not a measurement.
{"formula": "NaTl3U2S6", "space_group": "C2/m", "property": "electric field gradients and quadrupole couplings", "method": {"name": "r²SCAN+rVV10", "program": "dft", "known_error": "In our tests on 74 crystals, none a known magnet or with a U, 83 quadrupole couplings lay typically 10% from the measured ones, but small ones can be far off, and in four salts with nearly degenerate d orbitals Fe's Mössbauer splittings were mostly 1.6 to 3 times too large."}, "notes": ["The gradients are for atoms at rest. Vzz is the tensor's principal value of largest size. A coupling is the size of eQVzz/h, for the isotope's tabulated quadrupole moment Q (Stone, IAEA, INDC(NDS)-0833, 2021). A site's number counts its element's sites in the structure's order.", "Spin–orbit coupling is left out, which can move the gradients at and beside Tl and U. In our tests it moved some heavy elements' by next to nothing, and Bi's in Bi₂Se₃ by over half.", "We haven't compared a gradient at Tl1 and Tl2 with measurement, so the known error doesn't cover it.", "The gradients are those of the magnetic state, whose order, uneven filling of the orbitals or slight distortion can give a site a gradient or an asymmetry that the structure's symmetry forbids. Where it makes a site's atoms differ, the largest is given. An NQR line leaves out the hyperfine field of that order, which would split it.", "The remaining notes are on the crystal's structure and ground state.", "A partly filled 5f shell has several states in r²SCAN, and a calculation can end in one that is up to 0.1 eV per atom above the lowest, with another gap and another ranking of the magnetic orders.", "The ground state's moments on uranium are the spins alone, without the orbital moments that spin–orbit coupling brings. The real moments on uranium, and their order, may be quite different, or they may vanish.", "r²SCAN puts the filled 5f levels of uranium too high and the empty ones too low, which can close a gap, and then makes its magnetic order unreliable.", "r²SCAN+rVV10 can give a metal moments that are too large, or that the real one lacks, and can choose the wrong order."], "caution": "Some of these results are doubtful; see the notes after them.", "structure": {"cell": {"a": 18.866, "b": 4.073, "c": 8.701, "beta": 109.63}, "sites": [["Na", "2a", 0, 0, 0], ["Tl", "2c", 0, 0, 0.5], ["Tl", "4i", 0.3463, 0, 0.1734], ["U", "4i", 0.335, 0, 0.6813], ["S", "4i", 0.1691, 0, 0.1141], ["S", "4i", 0.1797, 0, 0.5449], ["S", "4i", 0.4778, 0, 0.7571]], "relaxed_in": "r²SCAN+rVV10", "starting_structure": "a calculated one from the Alexandria database"}, "values": {"sites": {"Na": {"Vzz_1e21_V_per_m2": 0.7, "asymmetry": 0.11, "Vzz_axis": "at 81° to its shortest bond (to S)", "isotope": "23Na", "quadrupole_coupling_size_MHz": 1.76, "highest_NQR_line_MHz": 0.881}, "Tl1": {"Vzz_1e21_V_per_m2": 14.2, "asymmetry": 0.6}, "Tl2": {"Vzz_1e21_V_per_m2": -7.18, "asymmetry": 0.8}, "U": {"Vzz_1e21_V_per_m2": null}, "S1": {"Vzz_1e21_V_per_m2": 1.09, "asymmetry": 0.46, "isotope": "33S", "quadrupole_coupling_size_MHz": 1.83, "highest_NQR_line_MHz": 0.947}, "S2": {"Vzz_1e21_V_per_m2": 1.09, "asymmetry": 0.09, "isotope": "33S", "quadrupole_coupling_size_MHz": 1.83, "highest_NQR_line_MHz": 0.915}, "S3": {"Vzz_1e21_V_per_m2": 1.91, "asymmetry": 0.72, "isotope": "33S", "quadrupole_coupling_size_MHz": 3.21, "highest_NQR_line_MHz": 1.74}}}, "ground_state": {"method": "r²SCAN+rVV10", "program": "dft", "energy_above_hull_meV_per_atom": 38, "magnetic_order": "ferromagnetic", "kind_of_order_is_decided_in_this_method": false}, "notes_on_the_results": {"notes": ["In 10²¹ V/m², Vzz comes out as −4.59 (asymmetry 0.46) at U. That isn't given as a value, since the f shell may be partly filled, and this calculation can't be relied on for which of its orbitals are filled.", "At Tl1, Tl2, S1, S2 and S3, a coarser mesh of k-points may change the gradient by up to a quarter, or by 0.04 × 10²¹ V/m² where it is small.", "Where the asymmetry is near 1, Vzz's sign and axis say little.", "The remaining notes are on the crystal's structure and ground state.", "The magnetic order is undecided, since the lowest states are too close to rank with confidence.", "Spin–orbit coupling takes the ground state's density of states at the Fermi level from 0.33 to 0.48 per eV per atom."]}, "run_times": {"this_property": ["r²SCAN+rVV10 single point with electric field gradients, 2 runs (12 atoms, spin-polarised): 2.7 min (288 k-points) and 4.2 min (648 k-points) on 16 vCPUs (Intel Xeon)."]}}